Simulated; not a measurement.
{"formula": "Ti5Ir", "space_group": "Cmmm", "property": "magnetic ground state among collinear orders", "method": {"name": "r²SCAN", "program": "dft", "known_error": "On metals with no moment on V to Ni or in an f shell in our tests, it told rightly whether a magnet has a net moment or is an antiferromagnet in 4 of 7, gave moments to 7 of 18 that have no magnetic order, and made weak magnets' moments several times too large. Its competing phases and elements may have used any of our builds. Put on one zero, their energies agreed within 0.13 meV per atom in nine of ten, but about one magnetic run in fifty ended in another state."}, "notes": ["The moments are spins alone, and a site's is that within a sphere whose radius is about 0.4 of its atom's shortest bond.", "A label such as Ti1 counts that element's sites, in the structure's order.", "The values with spin–orbit coupling rest on a further run, with no atom moved and the spins started along c. All the others leave it out.", "r²SCAN can give a metal moments that are too large, or that the real one lacks, and can choose the wrong order."], "caution": "Some of these results are doubtful; see the notes after them.", "values": {"magnetic_order": "antiferromagnetic", "kind_of_order_is_decided_in_this_method": true, "net_moment_μB_per_formula_unit": 0.0, "site_moments_μB": {"Ti1": [0.05, -0.05], "Ti2": [1.0, -1.0], "Ti3": [0.24, -0.24]}, "with_spin_orbit": {"sizes_of_spin_moments_μB": {"Ti": {"from": 0.05, "to": 1.0}}}, "without_it_on_the_same_k_points": {"sizes_of_spin_moments_μB": {"Ti": {"from": 0.05, "to": 1.0}}}, "list_of_orders": [{"order": "parallel spins", "energy_meV_per_magnetic_atom": 0}, {"order": "spins opposed in half of the Ti2–Ti2 pairs at 2.70 Å and 2/3 at 4.55 Å (1.0 μB on only 2/5 of the Ti)", "energy_meV_per_magnetic_atom": 1.8}, {"order": "the ground state's order (spins opposed in half of the Ti2–Ti2 pairs at 2.70 Å, half of the Ti2–Ti3 pairs at 2.78 Å and 1/3 of the Ti2–Ti2 pairs at 4.55 Å)", "energy_meV_per_magnetic_atom": 7.1}, {"order": "spins opposed in all of the Ti2–Ti2 pairs at 2.70 Å, none of the Ti2–Ti3 pairs at 2.78 Å, none of the Ti1–Ti1 pairs at 4.54 Å and none of the Ti2–Ti2 pairs at 4.55 Å", "energy_meV_per_magnetic_atom": 77}]}, "structure": {"cell": {"a": 3.132, "b": 13.859, "c": 4.485}, "sites": [["Ti", "2a", 0, 0, 0], ["Ti", "4i", 0, 0.3329, 0], ["Ti", "4j", 0, 0.1596, 0.5], ["Ir", "2c", 0.5, 0, 0.5]], "relaxed_in": "r²SCAN", "starting_structure": "a calculated one from the Alexandria database"}, "ground_state": {"method": "r²SCAN", "program": "dft", "energy_above_hull_meV_per_atom": 51}, "notes_on_the_results": {"notes": ["By their coarse meshes of k-points, the list's energies can be several meV off.", "Spins are opposed in half of the Ti2–Ti2 pairs at 2.78 Å and in all at 3.13 Å. The spins form (110) layers 1.0 to 2.0 Å apart, two up and two down.", "This is the lowest state found from 15 collinear starts. The list's distances and energies, per magnetic atom, are from rougher runs with fewer k-points, on the structure relaxed from parallel spins. With the two compared states relaxed and with the full k-points, this state lies 21 meV per magnetic atom below parallel spins. The list leaves out further states, from +22 up. The atoms that count as magnetic here are 2/5 of the Ti.", "By our own fit to the orders' energies, the couplings compete. So a non-collinear order, which this search leaves out, may be lower.", "In its magnetic order, a distortion strains the crystal by up to 0.9% and shifts atoms by up to 0.02 Å, which is averaged out in the structure that is given."]}}